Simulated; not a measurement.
{"formula": "BiCoSnO5", "space_group": "C2/c", "property": "relaxed structure and formation energy", "method": {"name": "r²SCAN+U (U = 2.3 eV on Co)", "program": "dft", "known_error": "On oxides and halides with a U in our tests, it missed measured formation enthalpies by 0.03 eV per atom and volumes by 1% on average. Its competing phases and elements may have used one too. Put on one zero, their energies agreed within 0.13 meV per atom in nine of ten, but about one magnetic run in fifty ended in another state."}, "notes": ["A learned potential took the relaxation's first steps, and DFT finished it. No distortion of lower symmetry was looked for, except any that an order of spins or orbitals brings, so the crystal may be unstable against one.", "The values with spin–orbit coupling rest on a further run, with no atom moved and the spins started along c. All the others leave it out. In our tests on four compounds of Pb, formation energies lay 0.12 eV per atom below measured enthalpies on average without the coupling, and 0.03 below with it.", "The hull is built from a list of measured and predicted phases of these elements, in the same method. Most of those were relaxed by a learned potential and then loosely by DFT, which in a few left the potential's cell as it was.", "The energies of the metals with a U, and of O₂, F₂ and Cl₂, each have a shift that is fitted to measured formation enthalpies.", "A label such as O1 counts that element's sites, in the structure's order.", "Our list of phases has no other structure of this formula, so none was compared.", "Its gap is called direct or indirect in the zone of the magnetic cell, which is twice as large as the crystal's primitive cell and folds its bands.", "In our tests on oxides, the gap in r²SCAN with a U missed measured ones by 0.5 eV on average, and was about as often too wide as too narrow.", "r²SCAN+U can choose the wrong magnetic order, or give one to a crystal that really has none."], "caution": "Some of these results are doubtful; see the notes after them.", "structure": {"cell": {"a": 6.702, "b": 9.389, "c": 7.379, "beta": 113.16}, "sites": [["Bi", "4e", 0, 0.3247, 0.25], ["Co", "4e", 0, 0.6745, 0.25], ["Sn", "4a", 0, 0, 0], ["O", "4e", 0, 0.0862, 0.25], ["O", "8f", 0.1069, 0.2059, 0.6051], ["O", "8f", 0.1794, 0.4519, 0.931]], "relaxed_in": "r²SCAN+U (U = 2.3 eV on Co)", "before_relaxation": {"source": "a calculated one from the Alexandria database", "space_group": "C2/c", "cell": {"a": 6.826, "b": 9.46, "c": 7.499, "beta": 113.94}, "sites": [["Bi", "4e", 0, 0.3248, 0.25], ["Co", "4e", 0, 0.6743, 0.25], ["Sn", "4a", 0, 0, 0], ["O", "4e", 0, 0.085, 0.25], ["O", "8f", 0.1052, 0.2083, 0.6044], ["O", "8f", 0.178, 0.4547, 0.9261]]}}, "values": {"formation_energy_eV_per_atom": -1.437, "energy_above_hull_meV_per_atom": 133, "band_gap_eV": 1.48, "gap_is_direct": false, "least_direct_gap_eV": 1.51, "density_g_per_cm3": 7.26, "volume_Å3_per_atom": 13.34, "magnetic_order": "antiferromagnetic", "kind_of_order_is_decided_in_this_method": true, "net_moment_μB_per_formula_unit": 0.0, "formation_energy_with_spin_orbit_eV_per_atom": -1.37, "band_gap_with_spin_orbit_eV": 1.43, "dimensions_of_bonding": 3, "is_polar": false, "nearest_neighbours_Å": {"Co–O": 1.84, "Sn–O": 2.01, "Bi–O": 2.24}, "neighbours": {"Bi": "7 O at 2.24 to 2.67 Å", "Co": "4 O (2 at 1.84 and 2 at 1.88 Å) [CoO₄ tetrahedron, angles 99 to 121°]", "Sn": "6 O (2 at 2.01, 2 at 2.05 and 2 at 2.10 Å) [SnO₆ octahedron, angles 81 to 99°]", "O1": "2 Sn at 2.01 Å (133° apart) and 1 Bi at 2.24 Å", "O2": "1 Co at 1.88 Å, 1 Sn at 2.10 Å (Co–O–Sn 128°) and 2 Bi at 2.44 and 2.67 Å", "O3": "1 Co at 1.84 Å, 1 Sn at 2.05 Å (Co–O–Sn 130°) and 1 Bi at 2.52 Å"}, "shortest_distances_of_other_pairs_Å": {"Bi–Co": 3.28, "Co–Sn": 3.53, "Bi–Sn": 3.53, "Sn–Sn": 3.69}, "lowest_mixture_of_other_formulas": [{"formula": "Bi2Sn2O7", "space_group": "Cc", "share_of_atoms": 0.688, "formation_energy_eV_per_atom": -1.728, "structure_is_from": "OQMD"}, {"formula": "Co3O4", "space_group": "Fd-3m", "share_of_atoms": 0.292, "formation_energy_eV_per_atom": -1.309, "structure_is_from": "the Materials Project"}, {"formula": "O2", "share_of_atoms": 0.021}], "energy_above_that_mixture_meV_per_atom": 133}, "notes_on_the_results": {"notes": ["Through its 7 O, Bi shares edges with 2 Bi, 1 Co and 4 Sn, and corners with 4 Co. Through its 4 O, Co shares an edge with 1 Bi, and corners with 4 Bi and 4 Sn. Through its 6 O, Sn shares edges with 4 Bi, and corners with 4 Co and 2 Sn (Sn–O–Sn 133°).", "The formation energy is relative to rhombohedral Bi, Co's fitted energy, grey Sn and O₂'s fitted energy.", "Occupations of the d shells' natural orbitals, out of 1 for each spin, with U = 2.3 eV on Co: Co, majority 1.00 × 2, 0.99 × 3 and minority 0.99, 0.33, 0.25, 0.22, 0.18.", "The electrons with a U may settle in several states, and this is the lowest that a search found in this cell."]}, "run_times": {"relaxation_and_ground_state": ["The learned potential PET-OMat, first guess at the structure, which DFT may not use (16 atoms): 9 s on 4 vCPUs (Intel Xeon).", "r²SCAN+U single point, 8 runs (16 atoms, spin-polarised): from 17 s (48 k-points, light settings) to 26 s (45 k-points) on 4 vCPUs (AMD EPYC), summing to 2.9 min.", "r²SCAN+U single point, 13 runs (spin-polarised): from 9 s (32 atoms, 24 k-points, light settings) to 44 s (32 atoms, 96 k-points) on 16 vCPUs (AMD EPYC), summing to 3.3 min.", "r²SCAN+U search for the lowest filling of the orbitals, 2 runs (spin-polarised, light settings): 51 s (32 atoms, 9 k-points) and 95 s (16 atoms, 18 k-points) on 4 vCPUs (AMD EPYC).", "r²SCAN+U relaxation (16 atoms, 45 k-points, spin-polarised, 7 steps): 20 s on 16 vCPUs (AMD EPYC).", "r²SCAN+U single point (16 atoms, 45 k-points, light settings): 11 s on 4 vCPUs (AMD EPYC).", "r²SCAN+U single point with band energies, 3 runs (32 atoms, spin-polarised): from 22 s (18 k-points, bands at 14 k-points) to 96 s (96 k-points, bands at 107 k-points) on 16 vCPUs (AMD EPYC), summing to 2.9 min.", "r²SCAN+U+SOC single point with band energies (32 atoms, 18 k-points, bands at 14 k-points): 6.6 min on 16 vCPUs (AMD EPYC).", "Together these used 3.9 vCPU-hours."]}}